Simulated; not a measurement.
{"formula": "AgNO3", "space_group": "Pbca", "property": "Seebeck coefficient against doping and temperature", "of": {"carriers": "holes"}, "method": {"name": "Boltzmann equation at a constant relaxation time, on HSE06's bands with spin–orbit coupling, as our own script fitted them to its levels and r²SCAN's", "program": "The DFT code and BoltzTraP2 26.3.1", "known_error": "In our only tests with gaps over 1 eV in r²SCAN, on three oxides and TiCoSb, whose gaps reach 2.2 eV, it fell short of all 14 measured coefficients, typically by a third. Our checks add no k-points between the lines that a note describes, so a value can occasionally be off by several times what they show, above all where many bands cross near an edge, as in a supercell."}, "notes": ["Each mass is that of one parabolic band with as many holes and the same conductivity or Seebeck coefficient.", "The values without an axis are for grains of all orientations side by side.", "While one sign of carrier conducts, the coefficient depends on how the relaxation time changes with energy, and not on its length. The second set of values has scattering in proportion to the density of states, which in doped crystals missed measurements by more, nearly always falling short, and sometimes had the wrong sign.", "The highest power factor is sought among the dopings of 10¹⁷ to 10²¹ per cm³ that give the coefficient the carriers' own sign, and leave the Fermi level within 0.5 eV of the gap.", "Doping only moves the Fermi level in the static crystal's bands, which is crude at 10²¹ per cm³. Phonon drag and polarons are left out, and whether the crystal can be so doped or so heated isn't calculated.", "The remaining notes are on the crystal's structure and ground state.", "r²SCAN puts Cu's and Ag's filled d levels too high, so such a compound's gap is typically 0.8 to 1.5 eV too narrow, and can close."], "values": {"net_doping_per_cm3": [1e+18, 1e+19, 1e+20, 1e+21], "seebeck_coefficient_microvolt_per_K": {"300 K": [611, 413, 223, 71], "600 K": [706, 508, 312, 130], "900 K": [764, 566, 368, 179]}, "seebeck_coefficient_with_scattering_by_density_of_states_microvolt_per_K": {"300 K": [548, 351, 162, 7], "600 K": [641, 443, 247, 63], "900 K": [701, 503, 305, 114]}, "seebeck_coefficient_by_axis_microvolt_per_K": {"a": {"300 K": [605, 407, 217, 59], "600 K": [696, 498, 302, 119], "900 K": [752, 554, 357, 167]}, "b": {"300 K": [614, 417, 227, 72], "600 K": [709, 511, 315, 133], "900 K": [769, 571, 373, 185]}, "c": {"300 K": [612, 414, 224, 76], "600 K": [709, 511, 315, 134], "900 K": [766, 568, 370, 181]}}, "conductivity_over_relaxation_time_1e18_per_ohm_m_s": {"300 K": [0.0099, 0.099, 0.95, 6.7], "600 K": [0.0061, 0.061, 0.59, 4.4], "900 K": [0.0038, 0.038, 0.37, 3.1]}, "conductivity_over_relaxation_time_by_axis_1e18_per_ohm_m_s": {"a": {"300 K": [0.0075, 0.074, 0.71, 4.6], "600 K": [0.0043, 0.043, 0.41, 3.0], "900 K": [0.0026, 0.026, 0.25, 2.0]}, "b": {"300 K": [0.0087, 0.086, 0.83, 6.2], "600 K": [0.0055, 0.055, 0.53, 4.0], "900 K": [0.0035, 0.035, 0.34, 2.9]}, "c": {"300 K": [0.014, 0.14, 1.3, 9.4], "600 K": [0.0085, 0.085, 0.82, 6.3], "900 K": [0.0054, 0.054, 0.53, 4.4]}}, "fermi_level_below_the_valence_band_top_eV": {"300 K": [-0.12, -0.06, 0.01, 0.11], "600 K": [-0.31, -0.19, -0.07, 0.07], "900 K": [-0.54, -0.36, -0.18, 0.01]}, "conductivity_mass_in_electron_masses": {"300 K": [2.8, 2.9, 3.0, 4.2], "600 K": [4.6, 4.6, 4.8, 6.4], "900 K": [7.4, 7.4, 7.5, 9.1]}, "seebeck_mass_in_electron_masses": {"300 K": [2.5, 2.5, 2.5, 2.4], "600 K": [2.6, 2.6, 2.6, 2.5], "900 K": [2.7, 2.7, 2.7, 2.7]}, "highest_power_factor_over_relaxation_time_1e10_W_per_m_K2_s": {"300 K": 5.4, "600 K": 8.5, "900 K": 9.9}, "doping_at_that_power_factor_per_cm3": {"300 K": 3e+20, "600 K": 5e+20, "900 K": 9e+20}, "seebeck_coefficient_at_that_power_factor_microvolt_per_K": {"300 K": 150, "600 K": 184, "900 K": 188}, "gap_of_these_bands_eV": 3.76}, "structure": {"cell": {"a": 6.945, "b": 7.258, "c": 10.09}, "sites": [["Ag", "8c", 0.1113, 0.0253, 0.1199], ["N", "8c", 0.1251, 0.133, 0.4033], ["O", "8c", 0.0055, 0.2101, 0.3292], ["O", "8c", 0.1324, 0.1702, 0.5252], ["O", "8c", 0.2379, 0.0153, 0.356]], "relaxed_in": "r²SCAN", "starting_structure": "a measured one from the Crystallography Open Database"}, "ground_state": {"method": "r²SCAN", "program": "dft", "energy_above_hull_meV_per_atom": 0, "magnetic_order": "none"}, "notes_on_the_results": {"notes": ["The bands are r²SCAN's, corrected by a fit to HSE06's own levels at 35 k-points. Near the edges the fit misses a point that is left out of it by about 2 meV, on average.", "The bands have a gap of 3.76 eV, against a gap of 2.38 eV in r²SCAN with spin–orbit coupling.", "Within 0.3 eV of their top, the valence bands have maxima at Γ (one valley), at Γ (one valley, 0.16 eV lower), at the zone-boundary point k = (0.5, 0.5, 0) (one valley, 0.24 eV lower), at a point near k = (0, 0, 0.28) (2 valleys, 0.25 eV lower) and further off at other points. Here k is in the reciprocal axes of the conventional cell. Valleys with a barrier of under 15 meV between them count as one. Where two bands cross, the interpolation can make the crossing look like a valley.", "The sums count the calculated bands' states within 1.2 eV of the band edges, with BoltzTraP2's limit on the Fermi function's argument (fd._FD_XMAX) set to 60. For the second set, our script finds the mean squared velocity at each energy in bins of 0.005 meV, on up to eight randomly shifted k-meshes.", "BoltzTraP2 interpolated the bands from 126 k-points that symmetry leaves distinct, and misses further points near the edges by about 2 meV. The crystal's lattice planes lie up to 10.1 Å apart, so each k-point near a band edge was put on a line of 12 across the zone, at right angles to those planes. As a check, the sums were repeated with lines of half as many, and with a Fourier series that is smoother from one line to the next, each time with other random shifts. That changes the given tables of Seebeck coefficients and conductivities by 5% or less, with a coefficient's size taken as at least 86 μV/K and at most 500."]}, "run_times": {"this_property": ["r²SCAN+SOC single point with band energies, 3 runs (40 atoms, 24 k-points): from 30 s (bands at 5 k-points) to 89 s (bands at 34 k-points) on 16 vCPUs (Intel Xeon), summing to 2.7 min.", "Gaussian-process model of a hybrid's correction to the bands, 3 runs: 1 to 2 s each on 4 vCPUs (AMD EPYC), summing to 4 s.", "HSE06+SOC single point with band energies, 5 runs (40 atoms, 8 k-points, bands at 6 k-points, light settings): 2.3 to 3.6 min each on 32 vCPUs (Intel Xeon), summing to 16 min.", "r²SCAN+SOC single point with band energies, 3 runs (40 atoms, 24 k-points): from 74 s (bands at 33 k-points) to 8.8 min (bands at 32 k-points) on 16 vCPUs (Intel Xeon), summing to 12 min.", "BoltzTraP2, band interpolation and Boltzmann transport, 3 runs (40 atoms, 26 bands): from 20 s (126 irreducible k-points) to 26 s (68 irreducible k-points) on 4 vCPUs (AMD EPYC), summing to 67 s.", "BoltzTraP2, band interpolation and search for valleys (40 atoms, 26 bands, 34 irreducible k-points): 3 s on 4 vCPUs (AMD EPYC).", "Together these used 12 vCPU-hours."]}}